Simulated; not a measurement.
{"formula": "Nb3CoC", "space_group": "Cmcm", "property": "electric field gradients and quadrupole couplings", "method": {"name": "r²SCAN", "program": "dft", "known_error": "In our tests on 74 crystals, none a known magnet or with a U, 83 quadrupole couplings lay typically 10% from the measured ones, but small ones can be far off, and in four salts with nearly degenerate d orbitals Fe's Mössbauer splittings were mostly 1.6 to 3 times too large."}, "notes": ["The gradients are for atoms at rest. Vzz is the tensor's principal value of largest size. A coupling is the size of eQVzz/h, for the isotope's tabulated quadrupole moment Q (Stone, IAEA, INDC(NDS)-0833, 2021). A site's number counts its element's sites in the structure's order.", "The gradients are those of the magnetic state, whose order, uneven filling of the orbitals or slight distortion can give a site a gradient or an asymmetry that the structure's symmetry forbids. Where it makes a site's atoms differ, the largest is given. An NQR line leaves out the hyperfine field of that order, which would split it.", "The remaining notes are on the crystal's structure and ground state.", "r²SCAN puts the magnetic metals Cr, Fe and Co too low in energy beside many of their compounds, so one that has been made can seem unstable, most of all where that element is among its competing phases.", "r²SCAN can give a metal moments that are too large, or that the real one lacks, and can choose the wrong order."], "caution": "Some of these results are doubtful; see the notes after them.", "values": {"sites": {"Nb1": {"Vzz_1e21_V_per_m2": -9.95, "asymmetry": 0.46, "Vzz_axis": "along c", "isotope": "93Nb", "quadrupole_coupling_size_MHz": 77.0, "highest_NQR_line_MHz": 12.6}, "Nb2": {"Vzz_1e21_V_per_m2": 6.59, "asymmetry": 0.03, "Vzz_axis": "at 90° to its shortest bond (to C)", "isotope": "93Nb", "quadrupole_coupling_size_MHz": 51.0, "highest_NQR_line_MHz": 8.49}, "Co": {"Vzz_1e21_V_per_m2": -6.46, "asymmetry": 0.78, "isotope": "59Co", "quadrupole_coupling_size_MHz": 65.6, "highest_NQR_line_MHz": 13.1}, "C": {"Vzz_1e21_V_per_m2": -0.1, "asymmetry": 0.25}}}, "structure": {"cell": {"a": 3.158, "b": 10.682, "c": 8.435}, "sites": [["Nb", "4c", 0, 0.0596, 0.25], ["Nb", "8f", 0, 0.3662, 0.0568], ["Co", "4c", 0, 0.7459, 0.25], ["C", "4a", 0, 0, 0]], "relaxed_in": "r²SCAN", "starting_structure": "a calculated one from the Alexandria database"}, "ground_state": {"method": "r²SCAN", "program": "dft", "energy_above_hull_meV_per_atom": 49, "magnetic_order": "antiferromagnetic"}, "notes_on_the_results": {"notes": ["By Löwdin's projections, Nb1's d orbitals hold 4.20 electrons, and dxy + dx²−y² − (dxz + dyz)/2 − dz² is +0.07, with z along the axis of Vzz; Nb2's d orbitals hold 4.20 electrons, and dxy + dx²−y² − (dxz + dyz)/2 − dz² is −0.01, with z along the axis of Vzz. These counts move charge from anions to cations, so they compare only between sites with like neighbours, and to about 0.03 electron. A positive imbalance makes Vzz more positive, but uneven p orbitals, which aren't counted, often outweigh it.", "At Co and C, a coarser mesh of k-points may change the gradient by up to a quarter, or by 0.04 × 10²¹ V/m² where it is small."]}, "run_times": {"this_property": ["r²SCAN single point with electric field gradients, 2 runs (20 atoms, spin-polarised): 35 s (320 k-points) and 90 s (700 k-points) on 16 vCPUs (AMD EPYC).", "r²SCAN single point (20 atoms, 324 k-points, spin-polarised): 69 s on 16 vCPUs (AMD EPYC).", "Together these used 52 vCPU-minutes."]}}